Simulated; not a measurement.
{"formula": "PbVO3Cl", "space_group": "Pnma", "property": "relaxed structure and ground state", "method": {"name": "r²SCANh", "program": "dft", "in_general": "The crystal is relaxed with density functional theory in a plane-wave PAW code, using r²SCANh, a hybrid of r²SCAN with a tenth of exact exchange, with spin. DFT starts from a learned potential's guess (PET-MAD or PET-OMat) where that lies near the starting structure, and from the starting structure too where the guess goes far. A few collinear magnetic orders are tried wherever a moment survives, and the relaxation keeps the starting symmetry unless such an order lowers it. All this is at 0 K, for perfectly ordered crystals, without zero-point energy, spin–orbit coupling, a Hubbard U or long-range dispersion forces. Here r²SCAN relaxes each crystal first and searches its magnetic orders. r²SCANh then relaxes it again on a coarser k-mesh, and its energy is corrected to the usual mesh by the change that r²SCAN shows between the two. That leaves an error of about 2 meV per atom in an insulator, and up to 20 in a metal. Where both functionals give a crystal no moments and a gap of over 0.15 eV, and r²SCAN shows that the coarser mesh displaces its structure, that is corrected in the same way.", "caveats": ["Spin–orbit coupling, which is left out, may narrow this gap. In our tests on 186 insulators with lead, pooled over methods from PBE and r²SCAN to hybrids and G₀W₀, it took 0.3 eV off the gap in the median, and up to 1.4."]}, "structure": {"cell": {"a": 10.199, "b": 5.258, "c": 7.203}, "sites": [["Pb", "4c", 0.1659, 0.25, 0.1147], ["V", "4c", 0.0275, 0.25, 0.5683], ["O", "4c", 0.1373, 0.25, 0.7258], ["O", "8d", 0.0854, 0.008, 0.3866], ["Cl", "4c", 0.395, 0.25, 0.4478]], "relaxed_in": "r²SCANh", "starting_structure": "a measured one from the Crystallography Open Database", "before_relaxation": {"space_group": "Pnma", "cell": {"a": 10.022, "b": 5.287, "c": 7.171}, "sites": [["Pb", "4c", 0.1701, 0.25, 0.1154], ["V", "4c", 0.0274, 0.25, 0.5681], ["O", "4c", 0.1401, 0.25, 0.7284], ["O", "8d", 0.0892, 0.0084, 0.3867], ["Cl", "4c", 0.3951, 0.25, 0.447]]}}, "values": {"volume_Å3_per_atom": 16.09, "density_g_per_cm3": 5.87, "band_gap_eV": 3.16, "least_direct_gap_eV": 3.27, "magnetic_order": "none"}, "measured": ["Measured at 153 K: a = 10.022 Å, b = 5.287 Å and c = 7.171 Å (Sahin and Emirdag-Eanes, Zeitschrift für Kristallographie - New Crystal Structures 222, 159, 2007; COD 8102966). The relaxed volume is 1.7% larger. In the measured cell, the relaxed fractional coordinates put every atom within 0.05 Å of its measured place."], "notes_on_the_results": {"notes": ["Relaxed PbVO₃Cl: space group Pnma, 24 atoms in the primitive cell, 16.09 Å³ per atom, 5.87 g/cm³", "Neighbours: Pb has 3 O (2 at 2.48 and 1 at 2.82 Å, the nearest two 62° apart) and 4 Cl (1 at 2.80, 2 at 2.96 and 1 at 3.35 Å) [4 more O at 3.31 to 3.40 Å]. V has 5 O (1 at 1.59, 2 at 1.81 and 2 at 1.92 Å) [VO₅ square pyramid]. O1 has 1 V at 1.59 Å and 1 Pb at 2.82 Å (V–O–Pb 141°). O2 has 2 V at 1.81 and 1.92 Å (100° apart) and 1 Pb at 2.48 Å. Cl has 4 Pb (1 at 2.80, 2 at 2.96 and 1 at 3.35 Å). The shortest V–V distance is 2.86 Å and Pb–V 3.56 Å.", "The strongest bonds, judged by their lengths, form layers, and the shortest contact between those is O–Cl at 3.30 Å.", "DFT ends in this structure both from the starting structure and from a learned potential's guess. Those two relaxations were in r²SCAN, from whose result r²SCANh went on.", "Formation energy: −2.089 eV per atom, from fcc Pb (space group Fm-3m), bcc V (space group Im-3m), O₂ molecules and Cl₂ molecules.", "Magnetism: no moments.", "r²SCAN had relaxed the crystal to 16.10 Å³ per atom.", "Band gap (r²SCANh): 3.16 eV, indirect, from Γ to the zone-boundary point k = (0.5, 0, 0.5). The least direct gap is 3.27 eV, at Γ. Spin–orbit coupling, which is left out, may narrow this gap. In our tests on 186 insulators with lead, pooled over methods from PBE and r²SCAN to hybrids and G₀W₀, it took 0.3 eV off the gap in the median, and up to 1.4. On this structure r²SCAN's gap is 2.44 eV, and its least direct gap is 2.53 eV. Here k is in the reciprocal axes of the conventional cell."]}, "run_times": {"this_calculation": ["The learned potential PET-OMat, first guess at the structure, which DFT may not use (24 atoms): 11 s on 4 vCPUs (AMD EPYC).", "r²SCAN single point, 3 runs (24 atoms): from 14 s (18 k-points) to 20 s (36 k-points, spin-polarised) on 4 vCPUs (AMD EPYC), summing to 54 s.", "r²SCAN single point (24 atoms, 108 k-points): 8 s on 16 vCPUs (AMD EPYC).", "r²SCAN relaxation, 2 runs (24 atoms): 12 s (108 k-points, 2 steps) and 34 s (36 k-points, 9 steps) on 16 vCPUs.", "r²SCAN relaxation, 2 runs (24 atoms, 16 k-points): 11 s (3 steps) and 15 s (5 steps) on 4 vCPUs (AMD EPYC).", "r²SCANh relaxation (24 atoms, 18 k-points, 6 steps): 89 s on 16 vCPUs (AMD EPYC).", "r²SCAN single point with band energies, 2 runs (24 atoms, 36 k-points): 7 s (bands at 42 k-points) and 10 s (bands at 64 k-points) on 16 vCPUs (AMD EPYC).", "r²SCAN single point with band energies (24 atoms, 36 k-points, bands at 6 k-points): 12 s on 4 vCPUs (AMD EPYC).", "r²SCANh single point with band energies (24 atoms, 32 k-points, bands at 2 k-points): 51 s on 16 vCPUs (AMD EPYC).", "Together these used 63 vCPU-minutes."]}}